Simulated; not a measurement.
{"formula": "CaMoO4", "space_group": "I4_1/a", "property": "relaxed structure and ground state", "method": {"name": "vdW-DF-cx", "program": "VASP 6.6.1", "in_general": "The crystal is relaxed with density functional theory in VASP, a plane-wave PAW code, using vdW-DF-cx, a nonlocal van der Waals functional, with spin. DFT starts from a learned potential's guess (PET-MAD or PET-OMat) where that lies near the starting structure, and from the starting structure too where the guess goes far. A few collinear magnetic orders are tried wherever a moment survives, and the relaxation keeps the starting symmetry unless such an order lowers it. All this is at 0 K, for perfectly ordered crystals, without zero-point energy, spin–orbit coupling or a Hubbard U. VASP gives the energies, forces and stresses, and our own optimiser moves the atoms and the cell, with the stress corrected for the finite cutoff."}, "structure": {"origin_choice": 2, "cell": {"a": 5.213, "c": 11.335}, "sites": [["Ca", "4a", 0, 0.25, 0.125], ["Mo", "4b", 0, 0.25, 0.625], ["O", "16f", 0.1522, 0.0064, 0.7105]], "relaxed_in": "vdW-DF-cx", "starting_structure": "a measured one from the Crystallography Open Database", "before_relaxation": {"space_group": "I4_1/a", "origin_choice": 2, "cell": {"a": 5.224, "c": 11.428}, "sites": [["Ca", "4a", 0, 0.25, 0.125], ["Mo", "4b", 0, 0.25, 0.625], ["O", "16f", 0.1481, 0.0066, 0.7094]]}}, "values": {"volume_Å3_per_atom": 12.84, "density_g_per_cm3": 4.31, "formation_energy_eV_per_atom": -2.647, "band_gap_eV": 3.34, "least_direct_gap_eV": 3.34, "magnetic_order": "none"}, "measured": ["Measured at 298 K: a = 5.224 Å and c = 11.428 Å (Murai et al., Journal of Mineralogical and Petrological Sciences, 2023; COD 1570754). The relaxed volume is 1.2% smaller. In the measured cell, the relaxed fractional coordinates put every atom within 0.03 Å of its measured place."], "notes_on_the_results": {"notes": ["Relaxed CaMoO₄: space group I4_1/a, 12 atoms in the primitive cell, 12.84 Å³ per atom, 4.31 g/cm³", "Neighbours: Ca has 8 O (4 at 2.43 and 4 at 2.45 Å) [CaO₈ triangular dodecahedron]. Mo has 4 O at 1.78 Å [MoO₄ tetrahedron, angles 107 to 114°]. O has 1 Mo at 1.78 Å and 2 Ca at 2.43 and 2.45 Å. The shortest Ca–Mo distance is 3.69 Å, Ca–Ca 3.85 Å and Mo–Mo 3.85 Å.", "Formation energy: −2.647 eV per atom, from fcc Ca (space group Fm-3m), bcc Mo (space group Im-3m) and O₂ molecules.", "Magnetism: no moments survive from a start with parallel spins.", "Band gap (vdW-DF-cx): 3.34 eV, direct, at Γ."]}, "run_times": {"this_calculation": ["VASP, vdW-DF-cx single point, 2 runs (12 atoms): 64 s (128 k-points) and 2.5 min (32 k-points, spin-polarised, light settings) on 16 vCPUs (AMD EPYC).", "The learned potential PET-OMat, finite-difference Hessian to precondition DFT's relaxation (12 atoms): 10 s on 4 vCPUs (AMD EPYC).", "VASP, vdW-DF-cx relaxation (12 atoms, 32 k-points, 3 steps): 1.9 min on 16 vCPUs (AMD EPYC).", "VASP, vdW-DF-cx single point with band energies (12 atoms, 75 k-points, bands at 83 k-points): 1.7 min on 16 vCPUs (AMD EPYC).", "Together these used 1.9 vCPU-hours."]}}